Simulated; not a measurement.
{"formula": "TlNi2S3", "space_group": "P-3m1", "property": "relaxed structure and formation energy", "method": {"name": "r²SCAN", "program": "our DFT code", "known_error": "On compounds other than oxides and halides in our tests, it missed measured formation enthalpies by 0.06 eV per atom and volumes by 1.6% on average. Its competing phases and elements may have used any of our builds. Put on one zero, their energies agreed within 0.13 meV per atom in nine of ten, but about one magnetic run in fifty ended in another state."}, "notes": ["A learned potential took the relaxation's first steps, and DFT finished it. No distortion of lower symmetry was looked for, except any that an order of spins or orbitals brings, so the crystal may be unstable against one.", "The values with spin–orbit coupling rest on a further run, with no atom moved. All the others leave it out. In our tests on six compounds, our DFT code and VASP differed by 0.01 eV per atom on average in the coupling's effect on the formation energy.", "The hull is built from a list of measured and predicted phases of these elements, in the same method. Most of those were relaxed by a learned potential and then loosely by DFT, which in a few left the potential's cell as it was.", "In our tests the cohesive energies of 22 transition metals missed by 0.4 eV per atom on average, and a compound carries its elements' errors in proportion.", "Without spin–orbit coupling, which lowers free atoms of Tl, Pb, Bi and Po, the cohesive energy is too high.", "A label such as Ni1 counts that element's sites, in the structure's order.", "Our list of phases has no other structure of this formula, so none was compared."], "caution": "Some of these results are doubtful; see the notes after them.", "structure": {"cell": {"a": 6.661, "c": 6.032}, "sites": [["Tl", "2d", "1/3", "2/3", 0.3764], ["Ni", "1a", 0, 0, 0], ["Ni", "3e", 0.5, 0, 0], ["S", "6i", 0.1707, 0.8293, 0.8152]], "relaxed_in": "r²SCAN", "before_relaxation": {"source": "a calculated one from the Alexandria database", "space_group": "P-3m1", "cell": {"a": 6.726, "c": 6.134}, "sites": [["Tl", "2d", "1/3", "2/3", 0.3776], ["Ni", "1a", 0, 0, 0], ["Ni", "3e", 0.5, 0, 0], ["S", "6i", 0.171, 0.829, 0.8205]]}}, "values": {"formation_energy_eV_per_atom": -0.489, "energy_above_hull_meV_per_atom": 0, "cohesive_energy_eV_per_atom": 3.86, "band_gap_eV": 0.46, "gap_is_direct": false, "least_direct_gap_eV": 0.48, "density_g_per_cm3": 5.99, "volume_Å3_per_atom": 19.32, "magnetic_order": "none", "formation_energy_with_spin_orbit_eV_per_atom": -0.469, "band_gap_with_spin_orbit_eV": 0.43, "least_direct_gap_with_spin_orbit_eV": 0.46, "dimensions_of_bonding": 3, "is_polar": false, "nearest_neighbours_Å": {"Ni–S": 2.2, "Tl–Ni": 2.98}, "neighbours": {"Tl": "3 Ni at 2.98 Å and 3 S at 3.24 Å [6 more S at 3.53 Å]", "Ni1": "6 S at 2.26 Å [NiS₆ octahedron, angles 82 to 98°]", "Ni2": "4 S at 2.20 Å and 2 Tl at 2.98 Å [NiS₄ square, angles 85 to 95°]", "S": "3 Ni (2 at 2.20 and 1 at 2.26 Å) and 1 Tl at 3.24 Å"}, "shortest_distances_of_other_pairs_Å": {"Ni–Ni": 3.33}, "lowest_mixture_of_other_formulas": [{"formula": "Ni3S4", "space_group": "Fd-3m", "share_of_atoms": 0.583, "formation_energy_eV_per_atom": -0.484, "structure_is_from": "the Materials Project"}, {"formula": "Tl2Ni3S4", "space_group": "Fmmm", "share_of_atoms": 0.25, "formation_energy_eV_per_atom": -0.485, "structure_is_from": "OQMD"}, {"formula": "Tl2S", "space_group": "P3", "share_of_atoms": 0.167, "formation_energy_eV_per_atom": -0.436, "structure_is_from": "the Materials Project"}], "energy_above_that_mixture_meV_per_atom": -13}, "notes_on_the_results": {"notes": ["With a gap as narrow as this crystal's, r²SCAN can put the wrong valley lowest, as it does in Ge.", "Through its 3 S, Tl shares edges with 3 Ni, and corners with 3 Ni. Through its 6 S, Ni1 shares edges with 6 Ni, and corners with 6 Tl. Through its 4 S, Ni2 shares edges with 2 Tl and 2 Ni, and corners with 4 Ni (Ni–S–Ni 98°).", "The formation energy is relative to hcp Tl, ferromagnetic fcc Ni and orthorhombic S₈.", "The relaxed crystal is itself among the listed phases, one built by analogy with a form of TlPt₂S₃.", "No lower state came from starting with parallel spins.", "The band gap is indirect, from M to a point near k = (0, 0.43, 0.11). At their nearest, the two edges' k-points lie 0.14 Å⁻¹ apart. The least direct gap lies at a point near k = (0, 0.43, 0.09). Here k is in the reciprocal axes of the conventional cell.", "Spin–orbit coupling changes the gap by at most a third, and on average narrows the direct gaps by under a third of the least one, so the bands are taken not to be inverted by it.", "Without spin–orbit coupling, a narrow gap in r²SCAN of a compound of Sb, Te, Hg or Tl can be too wide as well as too narrow."]}, "run_times": {"relaxation_and_ground_state": ["The learned potential PET-OMat, first guess at the structure, which DFT may not use (12 atoms): 11 s on 4 vCPUs (AMD EPYC).", "Our DFT code, r²SCAN single point, 5 runs (12 atoms): from 9 s (4×4×4 k-mesh, light settings) to 20 s (48 k-points, spin-polarised) on 4 vCPUs (Intel Xeon), summing to 66 s.", "Our DFT code, r²SCAN relaxation, 2 runs (12 atoms): 13 s (5×5×5 k-mesh, 7 steps) and 13 s (180 k-points, 2 steps) on 16 vCPUs (Intel Xeon).", "Our DFT code, r²SCAN single point with band energies (12 atoms, 5×5×5 k-mesh, bands at 93 k-points): 6 s on 16 vCPUs (AMD EPYC).", "Our DFT code, r²SCAN single point with band energies, 3 runs (12 atoms, 5×5×5 k-mesh): from 19 s (bands at 30 k-points) to 24 s (bands at 44 k-points) on 4 vCPUs (Intel Xeon), summing to 66 s.", "Our DFT code, r²SCAN+SOC single point with band energies, 2 runs (12 atoms, 4×4×4 k-mesh): 5 s (bands at 12 k-points) and 14 s (with a search for the band edges over many further k-points) on 16 vCPUs.", "Together these used 23 vCPU-minutes."]}}